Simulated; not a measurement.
{"formula": "FeRh4Cu", "space_group": "P4/mmm", "property": "relaxed structure and formation energy", "method": {"name": "r²SCAN", "program": "dft", "known_error": "On magnetic metals in our tests, it missed measured formation enthalpies by 0.08 eV per atom and volumes by 2% on average. Its competing phases and elements may have used any of our builds. Put on one zero, their energies agreed within 0.13 meV per atom in nine of ten, but about one magnetic run in fifty ended in another state."}, "notes": ["A learned potential took the relaxation's first steps, and DFT finished it. No distortion of lower symmetry was looked for, except any that an order of spins or orbitals brings, so the crystal may be unstable against one.", "The hull is built from a list of measured and predicted phases of these elements, in the same method. Most of those were relaxed by a learned potential and then loosely by DFT, which in a few left the potential's cell as it was.", "In our tests the cohesive energies of 22 transition metals missed by 0.4 eV per atom on average, and a compound carries its elements' errors in proportion.", "The states at the Fermi level are averaged over about 0.1 eV.", "A label such as Rh1 counts that element's sites, in the structure's order.", "The formation energy is relative to ferromagnetic bcc Fe, fcc Rh and fcc Cu.", "Our list of phases has no other structure of this formula, so none was compared.", "r²SCAN puts the magnetic metals Cr, Fe and Co too low in energy beside many of their compounds, so one that has been made can seem unstable, most of all where that element is among its competing phases. In our tests, the formation energies of CoSb, Co₂P, Zr₂Co, HfCo₂, FeGe, FeSi and Cr₃Si lay about 0.1 to 0.2 eV per atom above measured ones, but those of Pt's alloys with Cr or Fe (CrPt₃, FePt, FePt₃ and Fe₃Pt) lay about as far below.", "r²SCAN can give a metal moments that are too large, or that the real one lacks, and can choose the wrong order."], "values": {"formation_energy_eV_per_atom": 0.009, "energy_above_hull_meV_per_atom": 101, "cohesive_energy_eV_per_atom": 5.04, "band_gap_eV": 0.0, "states_at_fermi_level_per_eV_per_atom": 1.31, "unenhanced_sommerfeld_coefficient_mJ_per_K2_per_mol_of_atoms": 3.09, "density_g_per_cm3": 11.15, "volume_Å3_per_atom": 13.18, "magnetic_order": "antiferromagnetic", "kind_of_order_is_decided_in_this_method": true, "net_moment_μB_per_formula_unit": 0.0, "dimensions_of_bonding": 3, "is_polar": false, "nearest_neighbours_Å": {"Fe–Rh": 2.6, "Rh–Cu": 2.61}, "neighbours": {"Fe": "8 Rh at 2.60 Å and 4 Fe at 2.70 Å [cuboctahedron]", "Rh1": "4 Cu at 2.61 Å and 8 Rh (4 at 2.68 and 4 at 2.70 Å) [cuboctahedron]", "Rh2": "4 Fe at 2.60 Å and 8 Rh (4 at 2.68 and 4 at 2.70 Å) [cuboctahedron]", "Cu": "8 Rh at 2.61 Å and 4 Cu at 2.70 Å [cuboctahedron]"}, "lowest_mixture_of_other_formulas": [{"formula": "Fe3Rh4Cu", "space_group": "R-3m", "share_of_atoms": 0.444, "formation_energy_eV_per_atom": -0.207, "structure_is_by_analogy": true}, {"formula": "Rh", "share_of_atoms": 0.444}, {"formula": "Cu", "share_of_atoms": 0.111}], "energy_above_that_mixture_meV_per_atom": 101}, "structure": {"cell": {"a": 2.7, "c": 10.848}, "sites": [["Fe", "1a", 0, 0, 0], ["Rh", "2g", 0, 0, 0.3363], ["Rh", "2h", 0.5, 0.5, 0.1625], ["Cu", "1d", 0.5, 0.5, 0.5]], "relaxed_in": "r²SCAN", "before_relaxation": {"source": "a calculated one from the Alexandria database", "space_group": "P4/mmm", "cell": {"a": 2.713, "c": 11.088}, "sites": [["Fe", "1a", 0, 0, 0], ["Rh", "2g", 0, 0, 0.3346], ["Rh", "2h", 0.5, 0.5, 0.1623], ["Cu", "1d", 0.5, 0.5, 0.5]]}}, "run_times": {"relaxation_and_ground_state": ["The learned potential PET-OMat, first guess at the structure, which DFT may not use (6 atoms): 7 s on 4 vCPUs (Intel Xeon).", "r²SCAN single point, 2 runs (6 atoms, spin-polarised): 87 s (392 k-points, light settings) and 2.3 min (144 k-points) on 4 vCPUs (Intel Xeon).", "r²SCAN relaxation, 4 runs (spin-polarised): from 9 s (6 atoms, 484 k-points, 6 steps) to 82 s (24 atoms, 121 k-points, 6 steps) on 16 vCPUs, summing to 2.1 min.", "r²SCAN single point, 11 runs: from 10 s (6 atoms, 392 k-points, light settings) to 42 s (12 atoms, 196 k-points, spin-polarised, light settings) on 4 vCPUs (Intel Xeon), summing to 4.5 min.", "r²SCAN single point, 6 runs (spin-polarised): from 16 s to 52 s (both of those: 12 atoms, 784 k-points) on 16 vCPUs, summing to 3.4 min.", "r²SCAN single point with band energies (12 atoms, 784 k-points, bands at 149 k-points, spin-polarised): 18 s on 16 vCPUs (AMD EPYC).", "Together these used 2.1 vCPU-hours."]}}